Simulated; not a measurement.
{"formula": "La2Hf2O7", "space_group": "Fd-3m", "property": "electronic permittivity and Born charges", "method": {"name": "HSE06 perturbation theory, with the ions held, on the structure from r²SCAN", "program": "dft", "known_error": "In our tests of HSE06 on 19 crystals without moments, the electronic permittivity was typically 2% from the measured one, and at worst 35% too low."}, "notes": ["The indices and the reflectance, at normal incidence, hold well below the gap and above the vibrations, and the polarisability is by Clausius and Mossotti's relation.", "Tensors have x along a and y in the plane of a and b, and a Born tensor is that of the atom at its site's listed position, with a row for each direction of the field. An element's sites are numbered in the structure's order.", "The structure's stability wasn't tested in HSE06.", "The values leave out spin–orbit coupling.", "The remaining notes are on the crystal's structure and ground state.", "The gap in r²SCAN is typically 20 to 30% too narrow, by our tests."], "caution": "The crystal's structure or ground state is in some doubt; see the notes after the results.", "values": {"electronic_permittivity": 4.05, "refractive_index": 2.01, "principal_refractive_indices": [2.012, 2.012, 2.012], "birefringence": 0.0, "reflectance_below_the_gap": 0.113, "electronic_polarisability_Å3_per_formula_unit": 18.8, "electronic_permittivity_tensor": [[4.05, 0, 0], [0, 4.05, 0], [0, 0, 4.05]], "born_charges_e": [{"site": "La", "mean": 4.07, "tensor": [[4.07, 0.17, 0.17], [0.17, 4.07, 0.17], [0.17, 0.17, 4.07]]}, {"site": "Hf", "mean": 5.37, "tensor": [[5.37, -0.32, -0.32], [-0.32, 5.37, -0.32], [-0.32, -0.32, 5.37]]}, {"site": "O1", "mean": -2.79}, {"site": "O2", "mean": -2.68, "tensor": [[-2.4, 0, 0], [0, -2.82, -0.89], [0, -0.89, -2.82]]}]}, "structure": {"origin_choice": 2, "cell": {"a": 10.774}, "sites": [["La", "16c", 0, 0, 0], ["Hf", "16d", 0.5, 0.5, 0.5], ["O", "8a", 0.125, 0.125, 0.125], ["O", "48f", 0.4201, 0.125, 0.125]], "relaxed_in": "r²SCAN", "starting_structure": "a calculated one from the Materials Project"}, "ground_state": {"method": "r²SCAN", "program": "dft", "energy_above_hull_meV_per_atom": 0, "magnetic_order": "none"}, "notes_on_the_results": {"notes": ["The remaining notes are on the crystal's structure and ground state.", "Learned potentials relaxed some other structures of this formula and put them higher, and DFT didn't calculate them, so one may still be lower."]}, "run_times": {"this_property": ["HSE06 single point (22 atoms, 2×2×2 k-mesh): 50 s on 16 vCPUs (AMD EPYC).", "HSE06 DFPT permittivity and Born charges with their ground state (22 atoms, 2×2×2 k-mesh, 4×4×4 k-mesh for the field's response in a reduced basis, 2×2×2 k-mesh for the exact exchange in that response): 19 min on 16 vCPUs (Intel Xeon).", "Together these used 5.4 vCPU-hours."]}}